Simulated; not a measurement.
{"formula": "Mg8AgSn2", "space_group": "C2/m", "property": "relaxed structure and formation energy", "method": {"name": "r²SCAN", "program": "dft", "known_error": "On alloys and other crystals with few anions or none in our tests, it missed measured formation enthalpies by 0.05 eV per atom and volumes by 1.5% on average. Its competing phases and elements may have used any of our builds. Put on one zero, their energies agreed within 0.13 meV per atom in nine of ten, but about one magnetic run in fifty ended in another state."}, "notes": ["A learned potential took the relaxation's first steps, and DFT finished it. No distortion of lower symmetry was looked for, except any that an order of spins or orbitals brings, so the crystal may be unstable against one.", "The values with spin–orbit coupling rest on a further run, with no atom moved. All the others leave it out.", "The hull is built from a list of measured and predicted phases of these elements, in the same method. Most of those were relaxed by a learned potential and then loosely by DFT, which in a few left the potential's cell as it was.", "In our tests the cohesive energies of 22 transition metals missed by 0.4 eV per atom on average, and a compound carries its elements' errors in proportion.", "The states at the Fermi level are averaged over about 0.1 eV.", "A label such as Mg1 counts that element's sites, in the structure's order.", "The formation energy is relative to hcp Mg, fcc Ag and grey Sn.", "Our list of phases has no other structure of this formula, so none was compared.", "r²SCAN puts grey tin, the reference for Sn, about 0.1 eV per atom too far below white tin, the metal (against the real difference in Mehl et al., arXiv:2010.07168). So a metal's formation energy can be about 0.1 eV too high for each Sn atom, as our fit to measured intermetallics also finds, with a wide scatter. That changes its energy above the hull only where elemental Sn is a competing phase."], "values": {"formation_energy_eV_per_atom": -0.099, "energy_above_hull_meV_per_atom": 93, "cohesive_energy_eV_per_atom": 2.2, "band_gap_eV": 0.0, "states_at_fermi_level_per_eV_per_atom": 0.32, "unenhanced_sommerfeld_coefficient_mJ_per_K2_per_mol_of_atoms": 0.75, "density_g_per_cm3": 3.66, "volume_Å3_per_atom": 22.28, "magnetic_order": "none", "formation_energy_with_spin_orbit_eV_per_atom": -0.099, "band_gap_with_spin_orbit_eV": 0.0, "states_at_fermi_level_with_spin_orbit_per_eV_per_atom": 0.32, "dimensions_of_bonding": 3, "is_polar": false, "nearest_neighbours_Å": {"Mg–Ag": 2.77, "Mg–Sn": 2.95}, "neighbours": {"Mg1": "1 Ag at 2.77 Å, 2 Sn at 2.95 Å and 7 Mg at 3.03 to 3.47 Å", "Mg2": "1 Ag at 2.78 Å, 3 Sn (1 at 2.95 and 2 at 3.05 Å) and 6 Mg at 3.10 to 3.30 Å", "Mg3": "3 Sn (1 at 2.96 and 2 at 3.15 Å) and 8 Mg at 3.19 to 3.47 Å", "Mg4": "2 Ag at 2.85 Å, 1 Sn at 2.99 Å and 7 Mg at 3.03 to 3.20 Å", "Ag": "8 Mg (2 at 2.77, 2 at 2.78 and 4 at 2.85 Å)", "Sn": "9 Mg at 2.95 to 3.15 Å [1 more Mg at 3.65 Å]"}, "lowest_mixture_of_other_formulas": [{"formula": "Mg2Sn", "space_group": "Fm-3m", "share_of_atoms": 0.545, "formation_energy_eV_per_atom": -0.26, "structure_is_from": "the Materials Project"}, {"formula": "Mg26Ag7", "space_group": "Fm-3", "share_of_atoms": 0.429, "formation_energy_eV_per_atom": -0.117, "structure_is_from": "the Materials Project"}, {"formula": "Mg", "share_of_atoms": 0.026}], "energy_above_that_mixture_meV_per_atom": 93}, "structure": {"cell": {"a": 16.163, "b": 4.728, "c": 6.971, "beta": 113.05}, "sites": [["Mg", "4i", 0.0903, 0, 0.4298], ["Mg", "4i", 0.1579, 0, 0.9291], ["Mg", "4i", 0.3182, 0, 0.7463], ["Mg", "4i", 0.4768, 0, 0.2007], ["Ag", "2a", 0, 0, 0], ["Sn", "4i", 0.3191, 0, 0.323]], "relaxed_in": "r²SCAN", "before_relaxation": {"source": "a calculated one from the Alexandria database", "space_group": "C2/m", "cell": {"a": 16.323, "b": 4.789, "c": 6.893, "beta": 111.63}, "sites": [["Mg", "4i", 0.0946, 0, 0.4308], ["Mg", "4i", 0.1578, 0, 0.928], ["Mg", "4i", 0.3187, 0, 0.7545], ["Mg", "4i", 0.478, 0, 0.2097], ["Ag", "2a", 0, 0, 0], ["Sn", "4i", 0.3164, 0, 0.3213]]}}, "notes_on_the_results": {"notes": ["No moments survive from a start with parallel spins."]}, "run_times": {"relaxation_and_ground_state": ["The learned potential PET-MAD, first guess at the structure, which DFT may not use (11 atoms): 13 s on 4 vCPUs (AMD EPYC).", "r²SCAN single point, 2 runs (11 atoms): 14 s (135 k-points, light settings) and 25 s (50 k-points, spin-polarised) on 4 vCPUs (AMD EPYC).", "r²SCAN single point, 2 runs (11 atoms): 9 s (135 k-points, spin-polarised, light settings) and 13 s (384 k-points) on 16 vCPUs (AMD EPYC).", "r²SCAN relaxation, 2 runs (11 atoms, 5 steps): 13 s (160 k-points) and 19 s (384 k-points) on 16 vCPUs (AMD EPYC).", "r²SCAN single point with band energies (11 atoms, 200 k-points, bands at 278 k-points): 11 s on 16 vCPUs (AMD EPYC).", "r²SCAN single point with density of states (11 atoms, 72 k-points, 576-point k-mesh for the density of states): 10 s on 16 vCPUs (AMD EPYC).", "r²SCAN+SOC single point with density of states (11 atoms, 72 k-points, 576-point k-mesh for the density of states): 26 s on 16 vCPUs (AMD EPYC).", "Together these used 30 vCPU-minutes."]}}